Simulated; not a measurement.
{"formula": "Rh2S3", "space_group": "Pbcn", "property": "an insulator's quasiparticle gap, with spin–orbit coupling", "method": {"name": "G₀W₀ with spin–orbit coupling, starting from the crystal as relaxed in r²SCAN", "program": "dft", "run_in": "G₀W₀ with spin–orbit coupling", "as_run": ["G₀W₀ from r²SCAN, by the DFT code, on the structure that r²SCAN relaxed in the DFT code, with the screening's full dependence on frequency and without phonons. Each band edge is then moved as spin–orbit coupling moves it in r²SCAN."], "by_quantity": ["band gap, least direct gap: G₀W₀ from r²SCAN, plus r²SCAN's shift by spin–orbit coupling"], "in_general": "One step of many-body perturbation theory corrects the band edges, usually r²SCAN's. With elements beyond Ni, each then moves as spin–orbit coupling moves it in r²SCAN. Excitons and phonons are left out. On 23 heavy-atom crystals it missed measured gaps by 0.2 eV on average and 0.9 at worst, mostly too wide. Beyond those, CsF's was 0.8 too narrow. Those tests extrapolated the basis, where this calculation takes the DFT code's correction for it, and their errors needn't hold where compact d or f levels form a band edge. The DFT code calculates the quasiparticle levels, and r²SCAN's with and without the coupling. Our own scripts extrapolate the first in k-points, apply the DFT code's correction for the incomplete basis, interpolate them onto the crystal's denser bands, and add the coupling's effect.", "caveats": ["No parameter was fitted to measurement, but r²SCAN is G₀W₀'s usual start here because it came nearest to measured gaps in tests, which may have included this crystal."]}, "notes": ["G₀W₀ from r²SCAN, by the DFT code, on the structure that r²SCAN relaxed in the DFT code, with the screening's full dependence on frequency and without phonons. Each band edge is then moved as spin–orbit coupling moves it in r²SCAN."], "caution": "Some of these results are doubtful; see the notes after them.", "values": {"band_gap_by_G₀W₀_plus_r²SCAN's_shift_by_spin–orbit_coupling_in_eV": 0.76, "least_direct_gap_by_G₀W₀_plus_r²SCAN's_shift_by_spin–orbit_coupling_in_eV": 0.76, "excess_of_the_least_direct_gap_over_the_band_gap_by_G₀W₀_plus_r²SCAN's_shift_by_spin–orbit_coupling_in_eV": 0}, "structure": {"cell": {"a": 8.513, "b": 6.005, "c": 6.163}, "sites": [["Rh", "8d", 0.1064, 0.2487, 0.0327], ["S", "4c", 0, 0.548, 0.25], ["S", "8d", 0.1515, 0.1092, 0.3935]], "relaxed_in": "r²SCAN", "starting_structure": "a measured one from the Crystallography Open Database"}, "notes_on_the_results": {"notes": ["Band gap in G₀W₀, with spin–orbit coupling: 0.76 eV, direct, at Γ. Without the coupling the band gap is 0.76 eV. The steps and the error that follow are of that gap.", "In r²SCAN, G₀W₀'s two edge states lie 0.46 eV apart. With bare exact exchange in place of r²SCAN's exchange and correlation they would lie 6.6 eV apart, so screening takes back 5.8 eV. The quasiparticles' weights Z are 0.75 at the top and 0.73 at the bottom.", "Convergence: 18 k-points, with the screening and the empty bands cut off at 100 eV, give an unconverged 1.00 eV between the final edge states. Extrapolating the mesh, from 8 and 18 points, changes that by +0.01 eV. The DFT code's own correction for the incomplete basis, taken from two further runs on that finer mesh, one without it and one with it and with the program's own choice of bands and screening cutoff, changes those states' separation by −0.25 eV. The numerical error is about ±0.25 eV, mostly from the basis. That error's share from the basis isn't measured for this crystal, but is taken as 40% of the correction, and at least 0.25 eV.", "The compact d levels of Rh converge very slowly with the basis in GW, so where they form a band edge, the gap rests on the DFT code's correction for that basis, and may be off by a few tenths of an eV. But its accuracy isn't established for Rh, where the error may be larger."], "on_the_method": {"caveats": ["The compact d levels of Rh converge very slowly with the basis in GW, so where they form a band edge, the gap rests on the DFT code's correction for that basis, and may be off by a few tenths of an eV. But its accuracy isn't established for Rh, where the error may be larger.", "The numerical error is about ±0.25 eV, mostly from the basis. That error's share from the basis isn't measured for this crystal, but is taken as 40% of the correction, and at least 0.25 eV."], "uncertainty_of_the_calculation": {"band gap": "0.25 eV"}}}, "run_times": {"this_calculation": ["G₀W₀@r²SCAN quasiparticle energies with their ground state (20 atoms, 8 k-points, 819 bands, 100 eV screening cutoff): 3.5 min on 4 vCPUs (AMD EPYC).", "G₀W₀@r²SCAN quasiparticle energies with their ground state (20 atoms, 18 k-points, 819 bands, 100 eV screening cutoff): 7.5 min on 16 vCPUs (AMD EPYC).", "G₀W₀@r²SCAN quasiparticle energies without the basis correction, with their ground state (20 atoms, 18 k-points, 819 bands, 100 eV screening cutoff): 69 s on 4 vCPUs (Intel Xeon).", "G₀W₀@r²SCAN quasiparticle energies with the basis correction, with their ground state (20 atoms, 18 k-points, 533 bands, 100 eV screening cutoff): 66 s on 4 vCPUs (Intel Xeon).", "r²SCAN single point with band energies, 2 runs (20 atoms, 72 k-points): 16 s (bands at 7 k-points) and 20 s (bands at 1 k-point) on 4 vCPUs.", "r²SCAN+SOC single point with band energies (20 atoms, 72 k-points, with a search for the band edges over many further k-points): 12 min on 16 vCPUs (Intel Xeon).", "Together these used 5.6 vCPU-hours."]}}